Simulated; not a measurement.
{"formula": "FeRu5Al4", "space_group": "P4/mmm", "property": "magnetic ground state among collinear orders", "method": {"name": "r²SCAN", "program": "dft", "known_error": "On metals of V to Ni other than oxides and halides in our tests, it told rightly whether a magnet has a net moment or is an antiferromagnet in 82 of 96, made strong magnets' net moments 14% too large on average, and gave moments to 13 of 22 that have no magnetic order. Its competing phases and elements may have used any of our builds. Put on one zero, their energies agreed within 0.13 meV per atom in nine of ten, but about one magnetic run in fifty ended in another state."}, "notes": ["The moments are spins alone, and a site's is that within a sphere whose radius is about 0.4 of its atom's shortest bond.", "A label such as Ru2 counts that element's sites, in the structure's order.", "r²SCAN puts the magnetic metals Cr, Fe and Co too low in energy beside many of their compounds, so one that has been made can seem unstable, most of all where that element is among its competing phases.", "Plain r²SCAN's moments in the antiferromagnetic metals that we tested were about right where the measured ones are large, but 1 to 2 μB too high where those are about 2 μB or less. Plain r²SCAN also gives moments, small or large, to many metals that have no magnetic order."], "caution": "Some of these results are doubtful; see the notes after them.", "structure": {"cell": {"a": 2.973, "c": 14.917}, "sites": [["Fe", "1a", 0, 0, 0], ["Ru", "1d", 0.5, 0.5, 0.5], ["Ru", "2h", 0.5, 0.5, 0.0976], ["Ru", "2h", 0.5, 0.5, 0.2994], ["Al", "2g", 0, 0, 0.2014], ["Al", "2g", 0, 0, 0.4]], "relaxed_in": "r²SCAN", "starting_structure": "a calculated one from the Alexandria database"}, "values": {"magnetic_order": "antiferromagnetic", "kind_of_order_is_decided_in_this_method": true, "net_moment_μB_per_formula_unit": 0.0, "site_moments_μB": {"Fe": [3.07, -3.07], "Ru2": [0.19, -0.19]}, "list_of_orders": [{"order": "the ground state's order (spins opposed in half of the Fe–Fe pairs at 2.98 Å, half at 4.21 Å and none at 14.89 Å)", "energy_meV_per_magnetic_atom": -48}, {"order": "parallel spins", "energy_meV_per_magnetic_atom": 0}, {"order": "spins opposed in none of the Fe–Fe pairs at 2.98 Å, none at 4.21 Å and all at 14.89 Å", "energy_meV_per_magnetic_atom": 11.7}, {"order": "spins opposed in half of the Fe–Fe pairs at 2.98 Å, all at 4.21 Å and none at 14.89 Å", "energy_meV_per_magnetic_atom": 72}, {"order": "spins opposed in all of the Fe–Fe pairs at 2.98 Å, none at 4.21 Å and none at 14.89 Å", "energy_meV_per_magnetic_atom": 77}]}, "ground_state": {"method": "r²SCAN", "program": "dft", "energy_above_hull_meV_per_atom": 25}, "notes_on_the_results": {"notes": ["By their coarse meshes of k-points, the list's energies can be several meV off.", "Spins are opposed in half of the Fe–Fe pairs at 2.97 Å and in half at 4.21 Å. The spins form (110) layers 2.1 Å apart, two up and two down.", "This is the lowest state found from eight collinear starts. The list's distances and energies, per Fe, are from rougher runs with fewer k-points, on the structure relaxed from parallel spins. With the two compared states relaxed and with the full k-points, this state lies 52 meV per Fe below parallel spins. The list leaves out further states, from +82 up."]}}